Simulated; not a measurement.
{"formula": "Ba5In2Bi", "space_group": "I4/mcm", "property": "orbital make-up of the electronic states", "method": {"name": "r²SCAN, with Löwdin's projections of the states", "program": "our DFT code", "known_error": "In our tests on 61 crystals, our DFT code and VASP agreed within 0.05 eV on a centre and 1 point on a share nine times in ten, but another choice of orbitals often changes a share by 10 to 60% of itself, and typically moves a centre by 0.1 eV, or by 0.3 for an early metal's d and 0.7 for a metal's p."}, "notes": ["Our DFT code projects the states on free atoms' orbitals, made orthogonal by Löwdin's method, and our own script averages over energy, so counts and shares are approximate.", "A shell's centre is the mean energy of the middle 80% of its filled states, over all its element's atoms, and its marks are the means around their 10% and 90% points. Its count includes its share of the bonds, so a formally empty shell has one too.", "Energies are from the Fermi level, and states are counted down to −17 eV. A shell may have gaps between its marks, so its centre is a mean and needn't be a level. Weight in a distant band can pull a mark far out, and the centre too.", "Densities of states are of both spins, and are converged to about 5%, except beside narrow peaks and in dips. Those at the Fermi level are averaged over about 0.1 eV, so beside a steep edge they take in its tail.", "The rest of the states lies in shells that aren't named, such as most elements' outer s, or in no orbital, as between the atoms. Most metals' empty p shells aren't projected on, so their neighbours' counts and shares take in part of that weight.", "The empty d shell of Ba is projected on for the shares, and not for the counts.", "The d shell of Ba is wide enough to take in part of the neighbours' states, so its weight at the Fermi level can be too high.", "These states are calculated without spin–orbit coupling, which would split Ba 5p, Bi 6p and In 5p."], "caution": "The crystal's structure or ground state is in some doubt; see the notes after the results.", "structure": {"cell": {"a": 9.303, "c": 16.476}, "sites": [["Ba", "4c", 0, 0, 0], ["Ba", "16l", 0.1768, 0.6768, 0.1451], ["In", "8h", 0.3889, 0.8889, 0], ["Bi", "4a", 0, 0, 0.25]], "relaxed_in": "r²SCAN", "starting_structure": "a calculated one from the Alexandria database"}, "values": {"filled_shells": {"Ba 5p": {"electrons_per_atom": 6.0, "centre_eV": -14.47, "lower_mark_eV": -14.8, "upper_mark_eV": -14.2}, "In 5s": {"electrons_per_atom": 1.5, "centre_eV": -5.01, "lower_mark_eV": -6.0, "upper_mark_eV": -3.3}, "In 5p": {"electrons_per_atom": 3.2, "centre_eV": -0.96, "lower_mark_eV": null, "upper_mark_eV": -0.3}, "Bi 6s": {"electrons_per_atom": 1.9, "centre_eV": -10.31, "lower_mark_eV": -10.4, "upper_mark_eV": -10.3}, "Bi 6p": {"electrons_per_atom": 4.9, "centre_eV": -1.87, "lower_mark_eV": -2.3, "upper_mark_eV": -1.0}}, "states_at_the_fermi_level_per_eV_per_atom": 0.52, "mean_states_per_eV_per_atom_in_ranges_from_the_fermi_level": {"−1.5 to 0 eV": 0.75, "−0.3 to 0 eV": 0.53, "0 to 0.3 eV": 0.71, "0 to 1.5 eV": 1.07}, "shares_at_the_fermi_level_percent": {"Ba 5d": 56, "In 5p": 30, "Bi 6p": 1, "In 5s": 1, "the rest": 11}, "states_at_the_fermi_level_per_eV_per_atom_of_its_element": {"Ba 5d": 0.47, "In 5s": 0.022, "In 5p": 0.63, "Bi 6s": 0.004, "Bi 6p": 0.062}}, "ground_state": {"method": "r²SCAN", "program": "our DFT code", "energy_above_hull_meV_per_atom": 7, "magnetic_order": "ferromagnetic", "kind_of_order_is_decided_in_this_method": false}, "notes_on_the_results": {"notes": ["Part of In 5p lies far down, among the s bands, which pull its lower mark down to −4.8 eV, so that isn't given as a value.", "Within 1.5 eV of the Fermi level the density of states, per eV and atom and averaged over about 0.1 eV, is highest (1.82) at +1.15 eV. Within 1.5 eV of the Fermi level it is lowest (0.24) at the lower end of that range.", "The remaining notes are on the crystal's structure and ground state.", "The magnetic order is undecided, since the lowest states are too close to rank with confidence. DFT often gives a metal weak moments that the real one lacks, so this one's may not be real."]}, "run_times": {"this_property": ["Our DFT code, r²SCAN single point with density of states, 2 runs (16 atoms, 5×5×5 k-mesh, 8×8×8 k-mesh for the density of states, spin-polarised): 1.9 to 2.0 min each on 16 vCPUs (AMD EPYC).", "Of these, the runs added for the analysis of the shells (methods run: r²SCAN) used 30 vCPU-minutes.", "Of these, the runs added for the analysis of the Fermi level (methods run: r²SCAN) used 32 vCPU-minutes.", "A calculation may also rest on runs that weren't added for it."]}}